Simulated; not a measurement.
{"formula": "V9O22", "space_group": "P1", "property": "magnetic ground state among collinear orders", "method": {"name": "r²SCAN+U (U = 1 eV on V)", "program": "dft", "known_error": "On oxides and halides with a U in our tests, it told rightly whether a magnet has a net moment or is an antiferromagnet in 158 of 184, missed measured ordered moments by 0.3 μB on average, and gave an order to 10 of 11 that really have none. Its competing phases and elements may have used any of our builds. Put on one zero, their energies agreed within 0.13 meV per atom in nine of ten, but about one magnetic run in fifty ended in another state."}, "notes": ["The moments are spins alone, and a site's is that within a sphere whose radius is about 0.4 of its atom's shortest bond.", "A label such as V2 counts that element's sites, in the structure's order.", "A U can give moments to a compound with one d electron that really has none, as it does the metal SrVO₃, and VO₂, whose ions really pair."], "caution": "Some of these results are doubtful; see the notes after them.", "values": {"magnetic_order": "ferromagnetic", "kind_of_order_is_decided_in_this_method": false, "net_moment_μB_per_formula_unit": 1.0, "magnetisation_T": 0.032, "site_moments_μB": {"V2": 0.07, "V6": 0.67, "V7": 0.05, "V9": 0.07, "V11": 0.03, "V18": 0.68, "O7": -0.08, "O39": -0.11}, "list_of_orders": [{"order": "parallel spins", "energy_meV_per_magnetic_atom": 0}, {"order": "spins opposed in none of the V18–V6 pairs at 5.49 Å, all at 9.23 Å and none at 9.31 Å", "energy_meV_per_magnetic_atom": 0.0}, {"order": "spins opposed in none of the V18–V6 pairs at 5.49 Å, none at 9.23 Å and all at 9.31 Å", "energy_meV_per_magnetic_atom": 0.0}, {"order": "spins opposed in none of the V18–V6 pairs at 5.49 Å, all at 9.23 Å and all at 9.31 Å", "energy_meV_per_magnetic_atom": 0.0}, {"order": "spins opposed in all of the V18–V6 pairs at 5.49 Å, none at 9.23 Å and none at 9.31 Å", "energy_meV_per_magnetic_atom": 0.2}]}, "structure": {"cell": {"a": 5.522, "b": 9.531, "c": 13.85, "alpha": 90.02, "beta": 90.3, "gamma": 90.37}, "sites": [["V", "1a", 0, 0, 0], ["V", "1a", 0.0123, 0.316, 0.8508], ["V", "1a", 0.0066, 0.327, 0.3467], ["V", "1a", 0.0239, 0.6643, 0.5022], ["V", "1a", 0.0553, 0.8525, 0.7197], ["V", "1a", 0.2575, 0.543, 0.7116], ["V", "1a", 0.4554, 0.3367, 0.1927], ["V", "1a", 0.4698, 0.8387, 0.3586], ["V", "1a", 0.4777, 0.4964, 0.9323], ["V", "1a", 0.4767, 0.8015, 0.0734], ["V", "1a", 0.5288, 0.8173, 0.5783], ["V", "1a", 0.5015, 0.1669, 0.4222], ["V", "1a", 0.5528, 0.8346, 0.8555], ["V", "1a", 0.7095, 0.1058, 0.7029], ["V", "1a", 0.7329, 0.0529, 0.2027], ["V", "1a", 0.7746, 0.6036, 0.2364], ["V", "1a", 0.9628, 0.3276, 0.5674], ["V", "1a", 0.9692, 0.3531, 0.0677], ["O", "1a", 0.0324, 0.9924, 0.7822], ["O", "1a", 0.0156, 0.4949, 0.4654], ["O", "1a", 0.0179, 0.481, 0.7925], ["O", "1a", 0.036, 0.6626, 0.6263], ["O", "1a", 0.2047, 0.4125, 0.9632], ["O", "1a", 0.2355, 0.2403, 0.8059], ["O", "1a", 0.2409, 0.4151, 0.6286], ["O", "1a", 0.2316, 0.2579, 0.1293], ["O", "1a", 0.2392, 0.2473, 0.4544], ["O", "1a", 0.2643, 0.7482, 0.7869], ["O", "1a", 0.2501, 0.9027, 0.3034], ["O", "1a", 0.2534, 0.4003, 0.2954], ["O", "1a", 0.2487, 0.7451, 0.1275], ["O", "1a", 0.2764, 0.9004, 0.6281], ["O", "1a", 0.2606, 0.9199, 0.9689], ["O", "1a", 0.2998, 0.7522, 0.469], ["O", "1a", 0.4846, 0.4994, 0.8117], ["O", "1a", 0.4845, 0.6792, 0.9602], ["O", "1a", 0.4884, 0.4863, 0.1388], ["O", "1a", 0.5155, 0.6701, 0.6364], ["O", "1a", 0.4904, 0.1546, 0.6388], ["O", "1a", 0.5154, 0.9938, 0.4584], ["O", "1a", 0.5371, 0.986, 0.7977], ["O", "1a", 0.5111, 0.1679, 0.2989], ["O", "1a", 0.5148, 0.9865, 0.1319], ["O", "1a", 0.5261, 0.6771, 0.3008], ["O", "1a", 0.7222, 0.2418, 0.1429], ["O", "1a", 0.7191, 0.7309, 0.1325], ["O", "1a", 0.7277, 0.9313, 0.294], ["O", "1a", 0.7436, 0.9044, 0.9619], ["O", "1a", 0.7282, 0.4048, 0.9648], ["O", "1a", 0.7555, 0.2349, 0.7917], ["O", "1a", 0.7741, 0.7594, 0.7971], ["O", "1a", 0.7665, 0.9125, 0.6418], ["O", "1a", 0.7665, 0.757, 0.477], ["O", "1a", 0.7585, 0.4242, 0.2912], ["O", "1a", 0.759, 0.4101, 0.6206], ["O", "1a", 0.767, 0.2615, 0.4569], ["O", "1a", 0.9592, 0.4963, 0.1311], ["O", "1a", 0.9629, 0.1676, 0.6246], ["O", "1a", 0.9805, 0.1779, 0.2916], ["O", "1a", 0.9798, 0.0035, 0.1252], ["O", "1a", 0.9799, 0.1721, 0.9658], ["O", "1a", 0.9955, 0.6653, 0.295]], "relaxed_in": "r²SCAN+U (U = 1 eV on V)", "starting_structure": "a calculated one from the Materials Project"}, "ground_state": {"method": "r²SCAN+U", "program": "dft", "energy_above_hull_meV_per_atom": 87}, "notes_on_the_results": {"notes": ["By their coarse meshes of k-points, the list's energies can be several meV off.", "The lowest orders that were compared lie within 1 meV per magnetic atom of each other, so in this method the crystal would order only below about 10 K, if at all, unless other pairs of spins couple more strongly.", "The magnetic order is undecided, since the lowest states are too close to rank with confidence. One of them has opposed spins and no net moment, and the values are for another.", "This is the lowest state found from 17 collinear starts. The list's distances and energies, per magnetic atom, are from rougher runs with fewer k-points, on the structure relaxed from parallel spins. With the full k-points, and relaxed only where that promised a gain, the best other state lies within 0.1 meV per magnetic atom of it. In the rougher runs, an opposed order at +0.2 meV per magnetic atom has a gap in r²SCAN+U that is 0.10 eV wider than parallel spins'. The list leaves out further states, from +0.2 up. The atoms that count as magnetic here are 1/9 of the V.", "The electrons with a U may settle in several states, and this is the lowest that a search found in this cell."]}}